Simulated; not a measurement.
{"formula": "PbTe", "space_group": "Cmcm", "property": "refractive index and optical absorption", "method": {"name": "r²SCAN+rVV10 by independent particles, moved to HSE06's gap, without excitons, local fields, phonons or spin–orbit coupling", "program": "dft", "known_error": "In our test on PbTe, whose gap spin–orbit coupling nearly closes, this method falsely made it a solar cell of 28% efficiency."}, "notes": ["Local fields would lower the index and the absorption most for light polarised perpendicular to its layers. In our tests on four layered semiconductors, that index less the one within the layers was 0.2 to 0.6 too high, so a large birefringence may be half the real one, and a small one many times too small or of the wrong sign. If p, d or f levels of Pb and Te form a band edge, spin–orbit coupling mixes them, which can brighten a weak or forbidden transition, though not one that parity forbids, and can shrink the spread between polarisations.", "The onsets share the error of HSE06's gap. In our tests on 56 compounds of Tl, Pb or Bi, HSE06 without spin–orbit coupling missed the measured gap by 0.5 eV on average, and was usually too wide.", "Coordinates of k are in the reciprocal axes of the conventional cell.", "The remaining notes are on the crystal's structure and ground state.", "The ground state's two gaps alone don't show whether spin–orbit coupling has inverted the bands.", "Without spin–orbit coupling, the gap in r²SCAN+rVV10 of a compound of Pb, Bi or Po can be far wider than the real one, as it is in PbTe and Bi₂Te₃.", "With spin–orbit coupling a gap in r²SCAN+rVV10 is usually too narrow, unless the bands are inverted, so it needn't be nearer the real one than the gap without."], "caution": "Some of these results are doubtful; see the notes after them.", "structure": {"cell": {"a": 4.529, "b": 12.696, "c": 4.702}, "sites": [["Pb", "4c", 0, 0.1312, 0.25], ["Te", "4c", 0, 0.3682, 0.25]], "relaxed_in": "r²SCAN+rVV10", "starting_structure": "a calculated one from the Alexandria database"}, "values": {"refractive_index_at_long_wavelengths": 4.38, "electronic_permittivity": 19.2, "refractive_index_at_589_nm": 7.23, "refractive_index_at_589_nm_by_polarisation": {"along a": 8.22, "along b": 5.52, "along c": 7.78}, "birefringence_at_long_wavelengths": 0.986, "birefringence_at_589_nm": 2.693, "abbe_number": null, "onset_of_direct_absorption_at_1_per_μm_eV": 1.46, "onset_above_band_gap_eV": 0.42, "onset_of_direct_absorption_at_10_per_μm_eV": 1.72, "direct_absorption_at_589_nm_per_μm": 62, "efficiency_of_an_ideal_solar_cell_0.5_μm_thick_by_direct_absorption_percent": 20.8}, "measured": ["Measured on PbTe (Fm-3m): electronic permittivity 33 (300 K).", "Measured on PbTe (rock-salt, Fm-3m): electronic permittivity 32.6.", "Measured on PbTe (Fm-3m): electronic permittivity 32.8 (low temperature).", "Measured on PbTe (Fm-3m): refractive index 5.64.", "Measured on PbTe (Fm-3m): refractive index 5.5 (at 10600 nm, 298 K).", "Measured on PbTe (Fm-3m): refractive index 5.48 (at 18520 nm).", "Measured on PbTe (Fm-3m): refractive index 5.73 (long-wavelength limit, n infinity).", "Measured on PbTe (Fm-3m): refractive index 5.76 (at 8266 nm).", "Measured on PbTe (Fm-3m): refractive index 5.5 (infrared)."], "ground_state": {"method": "r²SCAN+rVV10", "program": "dft", "energy_above_hull_meV_per_atom": 49, "magnetic_order": "none"}, "notes_on_the_results": {"notes": ["Spin–orbit coupling takes much of HSE06's gap, so this spectrum, which lacks it, may be far from the real one.", "Every transition is moved up by 0.19 eV, which makes the least direct gap 1.40 eV, as in HSE06. The band gap in HSE06 is 1.03 eV, and without phonons nothing is absorbed between the two.", "The transition across r²SCAN+rVV10's least direct gap, at a point near k = (0.29, 1, 0.17), is weak: its Kane energy 2|p|²/m is 0.58 eV, as a mean over polarisations (0.45 along a, 0.00 along b and 1.3 along c). The first transition at that point whose mean Kane energy is 1 eV or more lies 0.89 eV higher.", "Some polarisation reaches 1 per μm at 1.43 eV, and at 1.55 eV all of them do, a spread of 0.11 eV. By axis, it is first reached at 1.47 eV along a, 1.55 eV along b and 1.43 eV along c.", "Up to 8 eV, the mean ε₂, smoothed by 0.1 eV, has a peak of 47 at 2.3 eV.", "Light of 589 nm lies above the direct gap, so the index there is the real part of a complex one, which we haven't tested and which can change fast with the wavelength. The mean index doesn't rise from 656 nm to 486, where it is 6.74 and 5.07, so it has no Abbe number.", "Sunlight (AM1.5G) offers 46.4 mA/cm² above the band gap of 1.03 eV, of which a film 500 nm thick on a mirror, with no reflection at its front, absorbs 30.9 by direct transitions. With only the radiative loss of a perfect absorber with that gap, a film's efficiency would be 20.8%. With so indirect a gap a real film also absorbs with a phonon's help, as silicon does, and could be far more efficient.", "Spin–orbit coupling, which is left out, narrows the least direct gap by 0.63 eV, and may move the onsets by as much. A solar cell's efficiency could be far from this one.", "The remaining notes are on the crystal's structure and ground state.", "The crystal lies 49 meV per atom above another structure of this formula, a measured one (COD 9011358) in space group Fm-3m."]}, "run_times": {"this_property": ["HSE06 single point with band energies, 2 runs (4 atoms, 144 k-points): 12 s (bands at 11 k-points) and 12 s (bands at 1 k-point) on 16 vCPUs (AMD EPYC).", "r²SCAN+rVV10 single point with independent-particle optics (4 atoms, 240 k-points, 120-point k-mesh for the optics, 54 bands, k·p interpolation between the k-points): 28 s on 4 vCPUs (Intel Xeon).", "r²SCAN+rVV10 single point with independent-particle optics (4 atoms, 240 k-points, 1 k-point for the optics, 8 empty bands): 14 s on 4 vCPUs (AMD EPYC).", "Together these used 9.2 vCPU-minutes."]}}